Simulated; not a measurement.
{"material": "Ni5Ga3", "structure_type": "space group Cmmm", "space_group": "Cmmm (65)", "method": "Plane-wave PAW DFT, on a perfect, fully ordered crystal. r²SCAN, PBEsol and RPBE each relaxed it at 0 K within its space group, and searched its primitive cell for a lower electronic or magnetic state. Each keeps its own lattice. The main method is r²SCAN, whose lattice and moments any further method takes, with no such search. Spin–orbit coupling is left out unless it's named. The linearised Boltzmann equation was solved with harmonic phonons and their couplings from density-functional perturbation theory. It leaves out thermal expansion, anharmonicity, defects, and scattering by other electrons or by spins. A mean resistivity is that of the mean conductivity. A mean free path is the Fermi surface's ρλ over the resistivity, unless it's weighted by the current.", "lab_check": "This method missed its lab check. At room temperature the main method differed from the measured phonon-limited resistivities of 10 compounds by a factor of 1.6 on average (7 too low). Studies of one compound can differ by 70%. It differed from 16 less certain values, most of which include defects' resistance, by a factor of 1.9 on average (15 too low).", "conventional_cell_by_method": {"r²SCAN": {"a_A": 6.6791, "b_A": 7.4411, "c_A": 3.6999}, "PBEsol": {"a_A": 6.6695, "b_A": 7.4281, "c_A": 3.6923}, "RPBE": {"a_A": 6.8328, "b_A": 7.624, "c_A": 3.7855}}, "primitive_cell_in_r²SCAN": {"vectors_A": [[3.3396, -3.7205, 0.0], [3.3396, 3.7205, 0.0], [0.0, 0.0, 3.6999]], "fractional_sites": [["Ni", 0.0, 0.0, 0.0], ["Ni", 0.0, 0.5, 0.0], ["Ni", 0.5, 0.0, 0.0], ["Ni", 0.2749, 0.2749, 0.5], ["Ni", 0.7251, 0.7251, 0.5], ["Ga", 0.5, 0.5, 0.0], ["Ga", 0.781, 0.219, 0.5], ["Ga", 0.219, 0.781, 0.5]]}, "by_method": {"r²SCAN": {"resistivity_uohm_cm": {"295 K": {"along a": 11.4, "along b": 16.4, "along c": 12.9, "mean": 13.2}, "373 K": {"along a": 14.9, "along b": 21.4, "along c": 16.7, "mean": 17.2}, "673 K": {"along a": 28.1, "along b": 40.2, "along c": 31.2, "mean": 32.4}}, "at_295_K": {"mean_free_path_nm": {"along a": 9.72, "along b": 9.98, "along c": 9.69}, "current_weighted_mean_free_path_nm": {"along a": 11.0, "along b": 11.2, "along c": 10.6}}, "on_the_0_K_Fermi_surface": {"electron_phonon_coupling": 0.175, "transport_coupling": {"along a": 0.209, "along b": 0.201, "along c": 0.184}, "log_mean_phonon_meV": 18.0, "squared_plasma_energy_eV2": {"along a": 20.4, "along b": 13.6, "along c": 15.8}}}, "PBEsol": {"resistivity_uohm_cm": {"295 K": {"along a": 11.6, "along b": 16.0, "along c": 12.9, "mean": 13.3}, "373 K": {"along a": 15.1, "along b": 20.8, "along c": 16.7, "mean": 17.3}, "673 K": {"along a": 28.5, "along b": 39.2, "along c": 31.4, "mean": 32.5}}, "at_295_K": {"mean_free_path_nm": {"along a": 9.66, "along b": 9.86, "along c": 9.58}, "current_weighted_mean_free_path_nm": {"along a": 11.0, "along b": 11.1, "along c": 10.5}}, "on_the_0_K_Fermi_surface": {"electron_phonon_coupling": 0.169, "transport_coupling": {"along a": 0.203, "along b": 0.197, "along c": 0.179}, "log_mean_phonon_meV": 17.9, "squared_plasma_energy_eV2": {"along a": 19.7, "along b": 13.8, "along c": 15.4}}}, "RPBE": {"resistivity_uohm_cm": {"295 K": {"along a": 14.1, "along b": 19.3, "along c": 15.7, "mean": 16.1}, "373 K": {"along a": 18.3, "along b": 25.1, "along c": 20.4, "mean": 20.9}, "673 K": {"along a": 34.2, "along b": 46.8, "along c": 37.6, "mean": 38.8}}, "at_295_K": {"mean_free_path_nm": {"along a": 8.29, "along b": 8.37, "along c": 8.23}, "current_weighted_mean_free_path_nm": {"along a": 9.46, "along b": 9.49, "along c": 9.06}}, "on_the_0_K_Fermi_surface": {"electron_phonon_coupling": 0.183, "transport_coupling": {"along a": 0.22, "along b": 0.211, "along c": 0.194}, "log_mean_phonon_meV": 16.3, "squared_plasma_energy_eV2": {"along a": 18.0, "along b": 12.5, "along c": 14.1}}}}, "mean_resistivity_at_295_K": {"range_across_methods_as_percent_of_their_mean": 20.0, "over_copper's_in_the_same_functional": {"r²SCAN": 7.99, "PBEsol": 8.18, "RPBE": 8.62}}, "convergence_in_r²SCAN_at_295_K": {"meshes": {"electrons": [12, 12, 16], "phonons": [3, 3, 4], "scattering": [12, 12, 16]}, "compared_with": {"electrons": [20, 20, 24], "phonons": [5, 5, 6], "scattering": [18, 18, 24]}, "largest_change_of_the_resistivity_along_an_axis_percent": 0.0}, "run_times": ["r²SCAN relaxation of the crystal, with a search for lower electronic states, in the DFT code (8 atoms): 156 s on 32 vCPUs (AMD EPYC 9755).", "PBEsol relaxation of the crystal, with a search for lower electronic states, in the DFT code (8 atoms): 87 s on 32 vCPUs (Intel Xeon).", "RPBE relaxation of the crystal, with a search for lower electronic states, in the DFT code (8 atoms): 96 s on 32 vCPUs (Intel Xeon).", "r²SCAN phonons and phonon-limited resistivity, in the DFT code, 3 runs (8 atoms): 165 to 1,015 s each on one H100.", "PBEsol phonons and phonon-limited resistivity, in the DFT code, 2 runs (8 atoms): 115 s each on one H100.", "RPBE phonons and phonon-limited resistivity, in the DFT code, 2 runs (8 atoms): 119 to 147 s each on one H100."]}